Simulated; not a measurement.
{"material": "Zr₂Co on 4H-SiC(0001)", "family": "contacts to silicon carbide", "design": {"semiconductor": "4H-SiC", "face": "(0001)", "contact": "Zr2Co"}, "name": "Zr₂Co on 4H-SiC(0001)", "semiconductor": "4H-SiC", "semiconductor_face": "(0001)", "contact": "Zr2Co", "contact_structure": "relaxed from COD 1524514", "contact_space_group": "I4/mcm", "spin": "collinear, started from parallel moments", "terminating_element": null, "segregated_element": null, "method": "Periodic cells of alternating semiconductor and contact, each with two interfaces and its own orientation of the contact, which takes the strain. The learned potential PET-MAD chose each cell's endings and arrangement. Our DFT code then relaxed all but the semiconductor's middle in r²SCAN (PAW, 480 eV). A barrier joins r²SCAN's Fermi level to the bulk's HSE06 band edges through the electrostatic potential in that middle, with spin–orbit coupling in the valence edge. It is the named face's, and the interface energy is the mean of that face's and the opposite one's. The interface energy is against the bulk semiconductor and the strained contact, whose strain energy is r²SCAN's, at the chemical potentials given, which are in the middle of any range that is left free, and against the pure element for any added atoms. What any stress in that crystal adds to their difference is taken out. The comparison with measurements doesn't test that strain energy. The interface energy with no reservoir has each cell at the potentials that favour it least, of those that the two crystals allow. A relaxation has settled once its forces are under 0.12 eV/Å and the next step promises under 0.03 eV, or once they are under 0.35 eV/Å and two steps have gained under 0.03 eV.", "check_against_measurements": {"summary": "This method failed its comparison with measurements on such contacts. Against 8 published barriers of cleanly laid or reacted contacts on bare 6H-SiC, it was 0.39 eV off (root mean square), and 0.18 eV too high on average. Seven more, on oxygen-covered 3C-SiC, were 0.71 eV too low. Over all 15, the difference between two contacts was 0.51 eV off, which is worse than the 0.41 eV of predicting none, and had the right sign in only 12 of 23 pairs that differ by 0.2 eV or more. Most compounds, and interface energies, are unchecked. The calculated gaps are 0.11 to 0.14 eV under the measured ones in Hara's thesis (Kyoto University). So these values are this method's, and aren't known to be a real contact's.", "properties": {}}, "notes": ["on this polar face the barrier is rough, as the potential's slope in the semiconductor's middle is followed in a straight line to the face", "every interface is clean and at 0 K; the search lets the outer 3 to 4 Å of each crystal mix, which for a reactive metal can take up most or all of the contact, as that may be only 11 Å thick", "the search is short and can miss the lowest arrangement, and the barriers have no image lowering or band bending", "the k-mesh is shifted to leave out the zone's centre, so states at a band's very edge aren't sampled; a negative barrier means that the Fermi level lies in the band, and its size is rough", "VASP supplied the band edges' small steps from the k-mesh to the true extrema, and the spin–orbit shift", "the search could add or remove outer atoms, so the element that meets the contact needn't be the one that usually ends this face"], "electron_barrier_eV": 1.2, "hole_barrier_eV": 1.94, "hse06_band_gap_eV": 3.14, "interface_energy_J_per_m2": 0.48, "interface_energy_with_no_reservoir_J_per_m2": 0.6, "values_are": "means over the cells", "cells_without_a_result": 1, "barrier_standard_error_eV": 0.19, "barrier_standard_error_is": "from the 0.27 eV by which such a contact's cells usually scatter", "chemical_potentials_against_the_elements_eV": {"Si": -0.36, "C": -0.36, "Zr": -0.13, "Co": -0.27}, "cells": [{"contact_face": "(110)", "contact_strains_percent": [3.4, -4.2], "area_angstrom2": 24.6, "formula": "C27Co7Si27Zr14", "electron_barrier_eV": 1.09, "hole_barrier_eV": 2.04, "interface_energy_J_per_m2": 0.55, "rough_electron_barrier_at_the_opposite_face_eV": 0.73, "k_mesh": [6, 6, 1], "largest_force_eV_per_angstrom": 0.084, "relaxation_settled": true, "thickest_mixed_layer_angstrom": 0.0, "contact_atoms": 21, "contact_atoms_over_3.6_angstrom_from_the_semiconductors": 15, "structure_from_the_learned_potential": {"lattice_angstrom": [[0.0, 5.327, 0.0], [-4.614, -2.664, 0.0], [1.534, 1.767, 37.883]], "species": ["Zr", "Co", "Co", "Zr", "Zr", "Zr", "C", "C", "C", "Si", "Si", "Si", "C", "C", "C", "Si", "Si", "Si", "C", "C", "C", "Si", "Si", "Si", "C", "C", "C", "Si", "Si", "Si", "C", "C", "C", "Si", "Si", "Si", "C", "C", "C", "Si", "Si", "Si", "C", "C", "C", "Si", "Si", "Si", "C", "C", "C", "Si", "Si", "Si", "C", "C", "C", "Si", "Si", "Si", "Co", "Zr", "Zr", "Zr", "Co", "Co", "Zr", "Zr", "Zr", "Zr", "Co", "Co", "Zr", "Zr", "Zr"], "cartesian_positions_angstrom": [[-1.537, 3.563, -14.742], [-3.865, 2.241, -14.112], [-3.824, -0.422, -14.113], [-1.539, 0.865, -12.778], [-3.077, 3.537, -12.056], [-4.612, 0.874, -12.054], [-1.54, 2.658, -10.393], [-0.003, -0.0, -10.394], [-3.077, -0.0, -10.393], [-1.54, -0.858, -9.755], [-3.046, 1.757, -9.747], [-0.032, 1.757, -9.748], [-1.539, 4.436, -7.876], [-3.077, 1.774, -7.872], [-4.613, -0.89, -7.872], [-3.076, 3.55, -7.238], [-4.614, 0.886, -7.238], [-1.538, 0.885, -7.232], [-1.538, 0.887, -5.351], [-3.075, -1.776, -5.353], [-4.614, 0.887, -5.354], [-4.613, -0.889, -4.72], [-1.538, 4.438, -4.72], [-3.077, 1.775, -4.72], [-4.614, -0.888, -2.836], [-1.538, 4.44, -2.836], [-3.076, 1.776, -2.836], [-3.076, 0.0, -2.205], [0.0, 0.0, -2.205], [-1.538, 2.664, -2.205], [-3.076, 0.0, -0.312], [0.0, 0.0, -0.312], [-1.538, 2.664, -0.312], [-4.614, -0.888, 0.312], [-1.538, 4.44, 0.312], [-3.076, 1.776, 0.312], [-4.614, -0.888, 2.199], [-1.538, 4.44, 2.199], [-3.076, 1.776, 2.199], [-1.538, 0.888, 2.83], [-3.076, -1.776, 2.83], [-4.614, 0.888, 2.83], [-1.535, 0.889, 4.73], [-3.076, -1.775, 4.73], [-4.613, 0.892, 4.73], [-4.613, -0.882, 5.347], [-1.54, 4.439, 5.347], [-3.072, 1.775, 5.347], [-4.613, -0.879, 7.245], [-1.543, 4.438, 7.246], [-3.07, 1.774, 7.246], [-4.613, 2.667, 7.843], [-1.538, 2.666, 7.878], [-3.076, 0.002, 7.878], [-4.616, 2.666, 9.688], [-1.539, 2.663, 9.811], [-3.077, -0.002, 9.811], [-3.102, 1.788, 10.387], [-1.512, 4.452, 10.389], [-4.614, -0.915, 10.398], [-4.609, 2.663, 11.846], [-1.56, 2.673, 12.673], [-3.057, 0.009, 12.679], [-4.616, 2.664, 14.201], [-2.317, 3.997, 14.918], [-2.312, 1.33, 14.922], [-0.013, 2.663, 15.632], [-1.575, -0.001, 17.176], [-3.048, 2.663, 17.179], [-0.003, 2.665, 18.677], [-2.31, 1.334, 19.382], [-2.311, 3.997, 19.383], [-0.006, 5.33, 20.09], [-1.558, 2.667, 21.606], [-3.058, 0.005, 21.604]]}, "structure_relaxed_in_r2scan": {"lattice_angstrom": [[0.0, 5.327, 0.0], [-4.614, -2.664, 0.0], [1.499, 1.747, 37.79]], "species": ["Zr", "Co", "Co", "Zr", "Zr", "Zr", "C", "C", "C", "Si", "Si", "Si", "C", "C", "C", "Si", "Si", "Si", "C", "C", "C", "Si", "Si", "Si", "C", "C", "C", "Si", "Si", "Si", "C", "C", "C", "Si", "Si", "Si", "C", "C", "C", "Si", "Si", "Si", "C", "C", "C", "Si", "Si", "Si", "C", "C", "C", "Si", "Si", "Si", "C", "C", "C", "Si", "Si", "Si", "Co", "Zr", "Zr", "Zr", "Co", "Co", "Zr", "Zr", "Zr", "Zr", "Co", "Co", "Zr", "Zr", "Zr"], "cartesian_positions_angstrom": [[-1.522, 3.575, -14.764], [-3.896, 2.231, -14.113], [-3.788, -0.434, -14.116], [-1.538, 0.874, -12.526], [-3.071, 3.553, -12.106], [-4.617, 0.888, -12.103], [-1.537, 2.652, -10.413], [-0.006, 0.009, -10.411], [-3.068, 0.009, -10.411], [-1.537, -0.862, -9.767], [-3.056, 1.768, -9.762], [-0.018, 1.767, -9.76], [-1.538, 4.438, -7.876], [-3.077, 1.778, -7.875], [-4.612, -0.885, -7.874], [-3.076, 3.552, -7.243], [-4.614, 0.889, -7.243], [-1.538, 0.888, -7.242], [-1.538, 0.887, -5.35], [-3.076, -1.775, -5.35], [-4.614, 0.889, -5.35], [-4.614, -0.887, -4.723], [-1.538, 4.439, -4.722], [-3.076, 1.776, -4.723], [-4.614, -0.888, -2.836], [-1.538, 4.44, -2.836], [-3.076, 1.776, -2.836], [-3.076, 0.0, -2.205], [0.0, 0.0, -2.205], [-1.538, 2.664, -2.205], [-3.076, 0.0, -0.312], [0.0, 0.0, -0.312], [-1.538, 2.664, -0.312], [-4.614, -0.888, 0.312], [-1.538, 4.44, 0.312], [-3.076, 1.776, 0.312], [-4.614, -0.888, 2.199], [-1.538, 4.44, 2.199], [-3.076, 1.776, 2.199], [-1.538, 0.888, 2.83], [-3.076, -1.776, 2.83], [-4.614, 0.888, 2.83], [-1.536, 0.886, 4.724], [-3.078, -1.778, 4.724], [-4.615, 0.889, 4.724], [-4.614, -0.884, 5.347], [-1.542, 4.437, 5.347], [-3.073, 1.773, 5.347], [-4.613, -0.883, 7.236], [-1.543, 4.436, 7.236], [-3.071, 1.774, 7.236], [-4.614, 2.663, 7.842], [-1.538, 2.664, 7.874], [-3.076, 0.0, 7.874], [-4.614, 2.663, 9.689], [-1.538, 2.663, 9.785], [-3.076, -0.0, 9.786], [-3.091, 1.783, 10.392], [-1.524, 4.447, 10.394], [-4.614, -0.906, 10.391], [-4.611, 2.667, 11.868], [-1.56, 2.671, 12.673], [-3.054, -0.002, 12.672], [-4.611, 2.67, 14.204], [-2.301, 4.005, 14.897], [-2.312, 1.34, 14.906], [0.006, 2.667, 15.612], [-1.573, 0.007, 17.142], [-3.036, 2.669, 17.141], [-0.002, 2.657, 18.615], [-2.318, 1.327, 19.339], [-2.293, 3.99, 19.347], [-0.0, 5.326, 20.052], [-1.556, 2.663, 21.539], [-3.062, 0.001, 21.526]]}}, {"contact_face": "(100)", "contact_strains_percent": [-2.5, -4.2], "area_angstrom2": 32.8, "formula": "C36Co8Si38Zr18", "electron_barrier_eV": 1.3, "hole_barrier_eV": 1.84, "interface_energy_J_per_m2": 0.42, "rough_electron_barrier_at_the_opposite_face_eV": 2.2, "k_mesh": [6, 4, 1], "largest_force_eV_per_angstrom": 0.159, "relaxation_settled": true, "thickest_mixed_layer_angstrom": 0.0, "contact_atoms": 26, "contact_atoms_over_3.6_angstrom_from_the_semiconductors": 16, "structure_from_the_learned_potential": {"lattice_angstrom": [[0.0, 5.327, 0.0], [-6.152, 0.0, 0.0], [0.006, 0.019, 38.025]], "species": ["Zr", "Zr", "Zr", "Zr", "Co", "Co", "Zr", "Zr", "Si", "Si", "C", "C", "C", "C", "Si", "Si", "Si", "Si", "C", "C", "C", "C", "Si", "Si", "Si", "Si", "C", "C", "C", "C", "Si", "Si", "Si", "Si", "C", "C", "C", "C", "Si", "Si", "Si", "Si", "C", "C", "C", "C", "Si", "Si", "Si", "Si", "C", "C", "C", "C", "Si", "Si", "Si", "Si", "C", "C", "C", "C", "Si", "Si", "Si", "Si", "C", "C", "C", "C", "Si", "Si", "Si", "Si", "C", "C", "C", "C", "Si", "Si", "Si", "Si", "Zr", "Zr", "Zr", "Zr", "Co", "Co", "Zr", "Zr", "Zr", "Zr", "Co", "Co", "Zr", "Zr", "Zr", "Zr", "Co", "Co"], "cartesian_positions_angstrom": [[-5.866, 2.69, -16.024], [-1.836, 0.027, -16.025], [-4.864, 0.025, -14.886], [-2.836, 2.692, -14.884], [-0.772, 4.022, -13.794], [-0.775, 1.358, -13.795], [-2.768, 0.027, -12.634], [-4.931, 2.691, -12.636], [-5.874, 0.028, -12.278], [-1.824, 2.691, -12.277], [-3.06, 5.324, -10.38], [-4.633, 2.661, -10.381], [-6.134, 5.327, -10.378], [-1.561, 2.664, -10.378], [-3.112, 1.763, -9.784], [-4.582, 4.427, -9.784], [-1.543, 4.448, -9.771], [-6.152, 1.785, -9.77], [-3.08, 1.774, -7.876], [-4.611, 4.438, -7.875], [-0.009, 1.774, -7.873], [-1.531, 4.437, -7.873], [-3.075, 3.549, -7.251], [-4.616, 0.885, -7.25], [-1.544, 0.887, -7.249], [-6.146, 3.55, -7.249], [-6.151, 3.551, -5.348], [-1.539, 0.887, -5.347], [-3.073, 3.551, -5.349], [-4.615, 0.887, -5.348], [-4.612, 4.438, -4.728], [-6.152, 1.775, -4.728], [-1.537, 4.439, -4.728], [-3.077, 1.775, -4.728], [-4.614, 4.44, -2.836], [-6.152, 1.776, -2.836], [-1.538, 4.44, -2.836], [-3.076, 1.776, -2.836], [-3.076, 5.327, -2.205], [-4.614, 2.664, -2.205], [0.0, 0.0, -2.205], [-1.538, 2.664, -2.205], [-3.076, 5.327, -0.312], [-4.614, 2.664, -0.312], [0.0, 0.0, -0.312], [-1.538, 2.664, -0.312], [-4.614, 4.44, 0.312], [-6.152, 1.776, 0.312], [-1.538, 4.44, 0.312], [-3.076, 1.776, 0.312], [-4.614, 4.44, 2.199], [-6.152, 1.776, 2.199], [-1.538, 4.44, 2.199], [-3.076, 1.776, 2.199], [-6.152, 3.552, 2.83], [-1.538, 0.888, 2.83], [-3.076, 3.552, 2.83], [-4.614, 0.888, 2.83], [-6.149, 3.554, 4.731], [-1.538, 0.889, 4.732], [-3.075, 3.551, 4.732], [-4.613, 0.889, 4.732], [-4.611, 4.44, 5.349], [-6.15, 1.778, 5.344], [-1.538, 4.441, 5.344], [-3.076, 1.775, 5.35], [-6.152, 1.78, 7.241], [-1.538, 4.443, 7.241], [-4.611, 4.442, 7.253], [-3.078, 1.778, 7.255], [-6.154, 5.333, 7.855], [-1.535, 2.669, 7.859], [-4.62, 2.665, 7.877], [-3.069, 5.328, 7.877], [-0.008, 5.332, 9.756], [-1.533, 2.668, 9.764], [-4.635, 2.664, 9.79], [-3.06, 5.326, 9.79], [-3.064, 1.796, 10.355], [-4.631, 4.461, 10.358], [-1.504, 4.423, 10.404], [-0.033, 1.754, 10.405], [-3.051, 0.01, 12.448], [-4.632, 2.673, 12.447], [-1.626, 2.662, 12.674], [-6.056, 5.327, 12.699], [-3.832, 1.364, 14.515], [-3.838, 4.017, 14.518], [-5.946, 2.703, 15.345], [-1.746, 0.038, 15.359], [-4.917, 0.036, 16.534], [-2.77, 2.702, 16.553], [-0.764, 4.035, 17.51], [-0.765, 1.372, 17.513], [-2.721, 0.04, 18.72], [-4.966, 2.706, 18.725], [-1.868, 2.704, 19.822], [-5.816, 0.043, 19.825], [-3.844, 1.376, 20.927], [-3.843, 4.04, 20.93]]}, "structure_relaxed_in_r2scan": {"lattice_angstrom": [[0.0, 5.327, 0.0], [-6.152, 0.0, 0.0], [0.001, 0.028, 37.958]], "species": ["Zr", "Zr", "Zr", "Zr", "Co", "Co", "Zr", "Zr", "Si", "Si", "C", "C", "C", "C", "Si", "Si", "Si", "Si", "C", "C", "C", "C", "Si", "Si", "Si", "Si", "C", "C", "C", "C", "Si", "Si", "Si", "Si", "C", "C", "C", "C", "Si", "Si", "Si", "Si", "C", "C", "C", "C", "Si", "Si", "Si", "Si", "C", "C", "C", "C", "Si", "Si", "Si", "Si", "C", "C", "C", "C", "Si", "Si", "Si", "Si", "C", "C", "C", "C", "Si", "Si", "Si", "Si", "C", "C", "C", "C", "Si", "Si", "Si", "Si", "Zr", "Zr", "Zr", "Zr", "Co", "Co", "Zr", "Zr", "Zr", "Zr", "Co", "Co", "Zr", "Zr", "Zr", "Zr", "Co", "Co"], "cartesian_positions_angstrom": [[-5.933, 2.686, -15.971], [-1.76, 0.022, -15.97], [-4.85, 0.026, -14.853], [-2.842, 2.689, -14.852], [-0.77, 4.018, -13.798], [-0.77, 1.354, -13.798], [-2.792, 0.025, -12.628], [-4.899, 2.689, -12.627], [-5.885, 0.023, -12.262], [-1.806, 2.687, -12.262], [-3.062, 5.326, -10.391], [-4.628, 2.663, -10.391], [-6.137, 5.33, -10.376], [-1.554, 2.665, -10.376], [-3.104, 1.764, -9.782], [-4.587, 4.429, -9.782], [-1.541, 4.447, -9.771], [-6.15, 1.784, -9.77], [-3.078, 1.776, -7.875], [-4.611, 4.441, -7.875], [-0.008, 1.776, -7.875], [-1.532, 4.439, -7.876], [-3.075, 3.55, -7.25], [-4.615, 0.887, -7.25], [-1.543, 0.887, -7.249], [-6.147, 3.552, -7.249], [-6.153, 3.548, -5.349], [-1.539, 0.888, -5.349], [-3.072, 3.55, -5.349], [-4.615, 0.883, -5.349], [-4.614, 4.435, -4.73], [-6.151, 1.774, -4.729], [-1.537, 4.44, -4.729], [-3.078, 1.774, -4.73], [-4.614, 4.44, -2.836], [-6.152, 1.776, -2.836], [-1.538, 4.44, -2.836], [-3.076, 1.776, -2.836], [-3.076, 5.327, -2.205], [-4.614, 2.664, -2.205], [0.0, 0.0, -2.205], [-1.538, 2.664, -2.205], [-3.076, 5.327, -0.312], [-4.614, 2.664, -0.312], [0.0, 0.0, -0.312], [-1.538, 2.664, -0.312], [-4.614, 4.44, 0.312], [-6.152, 1.776, 0.312], [-1.538, 4.44, 0.312], [-3.076, 1.776, 0.312], [-4.614, 4.44, 2.199], [-6.152, 1.776, 2.199], [-1.538, 4.44, 2.199], [-3.076, 1.776, 2.199], [-6.152, 3.552, 2.83], [-1.538, 0.888, 2.83], [-3.076, 3.552, 2.83], [-4.614, 0.888, 2.83], [-6.149, 3.555, 4.729], [-1.538, 0.89, 4.728], [-3.077, 3.546, 4.728], [-4.612, 0.884, 4.729], [-4.608, 4.438, 5.354], [-6.147, 1.78, 5.342], [-1.542, 4.442, 5.341], [-3.079, 1.773, 5.355], [-6.142, 1.782, 7.227], [-1.543, 4.441, 7.227], [-4.605, 4.44, 7.256], [-3.085, 1.772, 7.258], [-6.158, 5.333, 7.837], [-1.532, 2.665, 7.84], [-4.622, 2.667, 7.898], [-3.064, 5.326, 7.899], [-0.015, 5.327, 9.701], [-1.522, 2.662, 9.708], [-4.639, 2.667, 9.825], [-3.05, 5.326, 9.826], [-3.032, 1.821, 10.388], [-4.661, 4.488, 10.389], [-1.466, 4.386, 10.444], [-0.067, 1.718, 10.443], [-3.043, 0.011, 12.46], [-4.649, 2.675, 12.459], [-1.706, 2.704, 13.008], [-5.987, 5.37, 12.993], [-3.84, 1.378, 14.487], [-3.842, 4.042, 14.488], [-5.96, 2.722, 15.422], [-1.728, 0.058, 15.421], [-4.887, 0.058, 16.519], [-2.804, 2.721, 16.521], [-0.766, 4.053, 17.584], [-0.771, 1.389, 17.584], [-2.731, 0.058, 18.748], [-4.961, 2.722, 18.748], [-1.88, 2.722, 19.792], [-5.812, 0.058, 19.792], [-3.843, 1.384, 20.98], [-3.849, 4.048, 20.98]]}}], "notes_on_the_results": {"notes": ["the search could add or remove atoms at the chemical potentials given, as if from a reservoir, and the interface energy includes what that gained; had the two crystals been their only source, with pure elements left over, the same cells would give 0.60 J/m², or less if those elements reacted in turn", "the learned potential has no spin; in r²SCAN the moments were started parallel, and some may have turned over; no other start was tried, though another order may lie lower, and the real crystal may be antiferromagnetic or nonmagnetic"]}, "run_times": ["structure search with the learned potential PET-MAD, 3 runs (75 to 138 atoms): 257 to 740 s each on 16 vCPUs (AMD EPYC, Intel Xeon).", "r²SCAN relaxation in our DFT code, 2 runs (75 to 100 atoms): 1,492 to 2,660 s each on 16 vCPUs (Intel Xeon).", "r²SCAN single point in our DFT code (75 atoms): 1,011 s on 16 vCPUs (Intel Xeon).", "r²SCAN single point in our DFT code (100 atoms): 322 s on 16 vCPUs (Intel Xeon).", "r²SCAN relaxation in our DFT code, with no result: 5,243 s on 16 vCPUs (Intel Xeon).", "r²SCAN relaxation of the bulk contact, strained and unstrained, in our DFT code, 2 runs (6 atoms): 1,644 to 1,791 s each on 4 vCPUs (Intel Xeon)."]}